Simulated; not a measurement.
{"formula": "Ba2Au4Sn3Ge", "space_group": "P-4m2", "property": "plasma frequency and Fermi velocity", "method": {"name": "r²SCAN", "program": "The DFT code and BoltzTraP2 26.3.1", "known_error": "In our tests on 28 metals, its plasma frequencies missed the measured ones by 13% in the median and were mostly too high, most of all in the magnets Fe and FeSn, at 1.7 and 2.6 times the measured."}, "notes": ["BoltzTraP2 interpolated the bands from 544 irreducible k-points. The sums over the Fermi surface are at 300 K, without spin–orbit coupling. The plasma frequency is Drude's, unscreened. All electrons are taken to have one mean free path λ, which isn't calculated. Correlations that make electrons heavier are left out."], "structure": {"cell": {"a": 4.815, "c": 11.021}, "sites": [["Ba", "2g", 0, 0.5, 0.2497], ["Au", "1a", 0, 0, 0], ["Au", "1b", 0.5, 0.5, 0], ["Au", "2g", 0, 0.5, 0.6216], ["Sn", "1c", 0.5, 0.5, 0.5], ["Sn", "2g", 0, 0.5, 0.8725], ["Ge", "1d", 0, 0, 0.5]], "relaxed_in": "r²SCAN", "starting_structure": "a calculated one from the Alexandria database"}, "values": {"plasma_frequency_eV": 4.38, "rms_fermi_velocity_1e5_m_per_s": 6.68, "resistivity_times_mean_free_path_1e-16_ohm_m2": 18.2, "lowest_plasma_frequency_eV": 2.94, "highest_plasma_frequency_eV": 4.95, "resistivity_times_mean_free_path_along_best_axis_1e-16_ohm_m2": 14.1, "resistivity_times_mean_free_path_along_worst_axis_1e-16_ohm_m2": 43.2}, "ground_state": {"method": "r²SCAN", "program": "dft", "energy_above_hull_meV_per_atom": 14, "magnetic_order": "none"}, "notes_on_the_results": {"notes": ["The plasma frequency is 4.95 eV in the ab plane and 2.94 along c, with a root mean square of 4.38. On their own k-mesh, these sums have 0.42 states per eV and atom at the Fermi level.", "The resistivity times λ is 14.1 × 10⁻¹⁶ Ω m² in the ab plane and 43.2 along c, with a harmonic mean of 18.2."]}, "run_times": {"this_property": ["r²SCAN single point with band energies (10 atoms, 192 k-points, bands at 40 k-points): 32 s on 4 vCPUs (AMD EPYC).", "r²SCAN single point with band energies, 6 runs (10 atoms, 192 k-points): from 15 s (bands at 92 k-points) to 46 s (bands at 320 k-points) on 16 vCPUs, summing to 3.6 min.", "BoltzTraP2, band interpolation and Boltzmann transport, 4 runs (10 atoms, 5 bands): from 4 s (40 irreducible k-points) to 7 s (544 irreducible k-points) on 4 vCPUs (AMD EPYC), summing to 22 s.", "Together these used 61 vCPU-minutes."]}}